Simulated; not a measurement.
{"formula": "Pa2CrCo3P4", "space_group": "P-4m2", "property": "relaxed structure and formation energy", "method": {"name": "r²SCAN", "program": "dft", "known_error": "On compounds of Pa to Cm in our tests, with or without rVV10, it missed over 50 measured formation enthalpies by 0.07 to 0.08 eV per atom and 147 volumes by 2.2% on average. Its competing phases and elements may have used any of our builds. Put on one zero, their energies agreed within 0.13 meV per atom in nine of ten, but about one magnetic run in fifty ended in another state."}, "notes": ["A learned potential took the relaxation's first steps, and DFT finished it. No distortion of lower symmetry was looked for, except any that an order of spins or orbitals brings, so the crystal may be unstable against one.", "The values with spin–orbit coupling rest on a further run, with no atom moved. All the others leave it out. With Pa to Cm we haven't tested the coupling's effect on the formation energy against measurement, and it can differ much between functionals and between programs.", "The hull is built from a list of measured and predicted phases of these elements, in the same method. Most of those were relaxed by a learned potential and then loosely by DFT, which in a few left the potential's cell as it was.", "In our tests the cohesive energies of 22 transition metals missed by 0.4 eV per atom on average, and a compound carries its elements' errors in proportion.", "In our tests the cohesive energies of Th to Cm missed by up to 1 eV per atom.", "The states at the Fermi level are averaged over about 0.1 eV.", "A label such as Co1 counts that element's sites, in the structure's order.", "Our list of phases has no other structure of this formula, so none was compared.", "Few compounds of Pa have been made, so a missing competing phase is likelier than usual.", "r²SCAN puts the magnetic metals Cr, Fe and Co too low in energy beside many of their compounds, so one that has been made can seem unstable, most of all where that element is among its competing phases. In our tests, the formation energies of CoSb, Co₂P, Zr₂Co, HfCo₂, FeGe, FeSi and Cr₃Si lay about 0.1 to 0.2 eV per atom above measured ones, but those of Pt's alloys with Cr or Fe (CrPt₃, FePt, FePt₃ and Fe₃Pt) lay about as far below.", "Protactinium has no stable isotope, so this crystal is radioactive.", "DFT can miss strong correlation in the 5f bands of protactinium, so the real states at the Fermi level may be quite different."], "values": {"formation_energy_eV_per_atom": -0.924, "energy_above_hull_meV_per_atom": 35, "cohesive_energy_eV_per_atom": 5.32, "band_gap_eV": 0.0, "states_at_fermi_level_per_eV_per_atom": 0.37, "unenhanced_sommerfeld_coefficient_mJ_per_K2_per_mol_of_atoms": 0.88, "density_g_per_cm3": 9.69, "volume_Å3_per_atom": 13.96, "magnetic_order": "none", "formation_energy_with_spin_orbit_eV_per_atom": -0.933, "band_gap_with_spin_orbit_eV": 0.0, "states_at_fermi_level_with_spin_orbit_per_eV_per_atom": 0.38, "dimensions_of_bonding": 3, "is_polar": false, "nearest_neighbours_Å": {"Co–P": 2.21, "Cr–P": 2.31, "Pa–Cr": 2.95}, "neighbours": {"Pa": "2 Cr at 2.95 Å, 7 Co (2 at 2.95, 4 at 3.08 and 1 at 3.21 Å) and 8 P at 2.99 Å [1 more P at 3.35 Å]", "Cr": "4 P at 2.31 Å, 4 Co at 2.81 Å and 4 Pa at 2.95 Å [CrP₄ tetrahedron, angles 105 to 119°]", "Co1": "4 P at 2.31 Å, 4 Cr at 2.81 Å and 4 Pa at 2.95 Å [CoP₄ tetrahedron, angles 105 to 119°]", "Co2": "5 P (4 at 2.21 and 1 at 2.28 Å) and 5 Pa (4 at 3.08 and 1 at 3.21 Å) [distorted CoP₅ square pyramid]", "P1 and P2": "4 Co at 2.21 Å and 4 Pa at 2.99 Å", "P3": "3 Co (1 at 2.28 and 2 at 2.31 Å), 2 Cr at 2.31 Å and 4 Pa at 2.99 Å"}, "shortest_distances_of_other_pairs_Å": {"Co–Co": 3.41, "Pa–Pa": 3.97, "Cr–Cr": 3.97}, "lowest_mixture_of_other_formulas": [{"formula": "PaCo2P2", "space_group": "P4/nmm", "share_of_atoms": 0.5, "formation_energy_eV_per_atom": -1.0, "structure_is_by_analogy": true}, {"formula": "CrCoP", "space_group": "Pnma", "share_of_atoms": 0.3, "formation_energy_eV_per_atom": -0.555, "structure_is_from": "the Materials Project"}, {"formula": "PaP", "space_group": "Fm-3m", "share_of_atoms": 0.2, "formation_energy_eV_per_atom": -1.461, "structure_is_by_analogy": true}], "energy_above_that_mixture_meV_per_atom": 35}, "structure": {"cell": {"a": 3.973, "c": 8.846}, "sites": [["Pa", "2g", 0, 0.5, 0.2468], ["Cr", "1a", 0, 0, 0], ["Co", "1b", 0.5, 0.5, 0], ["Co", "2g", 0, 0.5, 0.6093], ["P", "1c", 0.5, 0.5, 0.5], ["P", "1d", 0, 0, 0.5], ["P", "2g", 0, 0.5, 0.8676]], "relaxed_in": "r²SCAN", "before_relaxation": {"source": "a calculated one from the Alexandria database", "space_group": "P-4m2", "cell": {"a": 3.983, "c": 8.922}, "sites": [["Pa", "2g", 0, 0.5, 0.2478], ["Cr", "1a", 0, 0, 0], ["Co", "1b", 0.5, 0.5, 0], ["Co", "2g", 0, 0.5, 0.6105], ["P", "1c", 0.5, 0.5, 0.5], ["P", "1d", 0, 0, 0.5], ["P", "2g", 0, 0.5, 0.8666]]}}, "notes_on_the_results": {"notes": ["Through its 8 P, Pa shares faces with 4 Pa and 5 Co, edges with 4 Pa, 2 Cr and 2 Co, and corners with 4 Pa, 4 Cr and 8 Co. Through its 4 P, Cr shares edges with 4 Pa and 4 Co, and corners with 8 Pa, 4 Cr (Cr–P–Cr 119°) and 4 Co. Through its 4 P, Co1 shares edges with 4 Pa and 4 Cr, and corners with 8 Pa and 8 Co (Co–P–Co 119 to 121°). Through its 5 P, Co2 shares faces with 5 Pa, edges with 4 Co, and corners with 4 Pa, 2 Cr and 6 Co (Co–P–Co 121 to 128°).", "The formation energy is relative to tetragonal Pa, antiferromagnetic bcc Cr, ferromagnetic fcc Co (lower in r²SCAN than its usual form) and black P (measured enthalpies usually start from red P or else from white P, which lies higher).", "No lower state came from starting with parallel or opposed spins. The first, coarse run had moments, which died in the relaxation."]}, "run_times": {"relaxation_and_ground_state": ["The learned potential PET-OMat, first guess at the structure, which DFT may not use (10 atoms): 6 s on 4 vCPUs (AMD EPYC).", "r²SCAN single point, 16 runs (10 atoms): from 15 s (294 k-points, light settings) to 86 s (392 k-points, spin-polarised, light settings) on 4 vCPUs (Intel Xeon), summing to 11 min.", "r²SCAN single point, 16 runs (20 atoms, spin-polarised): from 22 s (196 k-points, light settings) to 63 s (192 k-points, light settings) on 16 vCPUs (Intel Xeon), summing to 10 min.", "r²SCAN relaxation, 13 runs (spin-polarised): from 29 s (10 atoms, 256 k-points, 9 steps) to 2.1 min (20 atoms, 128 k-points, 10 steps) on 16 vCPUs (Intel Xeon), summing to 16 min.", "r²SCAN single point with band energies (10 atoms, 294 k-points, bands at 160 k-points): 20 s on 16 vCPUs (Intel Xeon).", "r²SCAN single point with density of states (10 atoms, 128 k-points, 1,024-point k-mesh for the density of states): 18 s on 4 vCPUs (Intel Xeon).", "r²SCAN+SOC single point with density of states (10 atoms, 128 k-points, 1,024-point k-mesh for the density of states): 23 s on 16 vCPUs (Intel Xeon).", "Together these used 7.9 vCPU-hours."]}}